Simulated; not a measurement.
{"formula": "ZnAl2Se4", "space_group": "I-4", "property": "point defect", "of": {"defect": "interstitial H"}, "method": {"name": "r²SCAN supercell at one k-point, searched from several starting structures in PBEsol, corrected for its size, and set against HSE06's band edges", "program": "VASP 6.6.1, with our DFT code for the band edges and the permittivity, and pydefect 0.10.1 for the correction", "known_error": "Hydrogen's levels were 0.07 eV from measured ones on average in eight semiconductors, though in wide gaps it came out deep where a shallow state is also seen; formation energies were 0.5 eV off for Schottky and Frenkel pairs, nearly all in halides, and a like calculation of neutral oxygen vacancies was 0.8 eV off."}, "notes": ["Charges from +1 to −1 were calculated, in a supercell of 56 atoms whose images lie 11.1 Å apart. There, at one mean-value k-point, away from Γ, VASP relaxed nine defect structures with PBEsol, and then, with r²SCAN, the best at each charge that the defect held. A relaxation stops, often at its first step in the second functional, once it is predicted to gain under 4 meV more in the first or 8 meV in the second, and that gain is counted. One that runs out of steps may have up to 50 meV left. The size correction (after Kumagai and Oba) uses a static permittivity of 8.3 to 8.4 by axis.", "H₂ is taken as no richer than at 1000 K and 1 bar, and all else is at 0 K.", "Only its likeliest places were calculated, so a lower one may have been missed. Only the nearest neighbours are listed, so longer bonds may be left out. HSE06 often makes so wide a gap too narrow, by a few tenths of an eV or, in the widest, by over 2 eV, so levels may lie further from one edge or both than is given, and one just inside the true gap may be missed. The edges' error also passes into the formation energies of charged states, and of those with a shallow or localised carrier.", "The remaining notes are on the crystal's structure and ground state.", "The gap in r²SCAN is typically 20 to 30% too narrow, by our tests."], "caution": "The crystal's structure or ground state is in some doubt; see the notes after the results.", "structure": {"cell": {"a": 5.571, "c": 10.909}, "sites": [["Zn", "2a", 0, 0, 0], ["Al", "2b", 0, 0, 0.5], ["Al", "2c", 0, 0.5, 0.25], ["Se", "8g", 0.2385, 0.2511, 0.6313]], "relaxed_in": "r²SCAN", "starting_structure": "a measured one from the Crystallography Open Database"}, "values": {"host_band_gap_eV": 3.3, "stable_charges": [1, -1], "transition_levels": [{"charges": "+1/-1", "above_valence_band_eV": 1.9, "below_conduction_band_eV": 1.4}], "formation_energy_with_fermi_level_at_valence_band_top_eV": {"+1": 0.01, "0": 2.78, "-1": 3.8}, "formation_energy_with_fermi_level_in_mid_gap_eV": 1.66, "growth_for_these_energies": {"favours_the_defect": "most", "chemical_potentials_from_elements_at_0_K_eV": {"H": -0.71}, "in_equilibrium_with": ["H₂ gas at 1000 K and 1 bar"]}}, "ground_state": {"method": "r²SCAN", "program": "our DFT code", "energy_above_hull_meV_per_atom": 0, "magnetic_order": "none"}, "notes_on_the_results": {"notes": ["Aligned by the mean electrostatic potential, HSE06's valence-band top lies 0.33 eV below r²SCAN's, and its conduction-band bottom 0.10 eV above r²SCAN's, whose gap is 2.87 eV with the supercell's settings. Unless it is said below, a deep level stays put while those edges move, so its depth changes by that edge's shift.", "The level (+1/−1) takes more than one electron at once (negative U), and there the charge 0 lies 0.88 eV higher.", "At a charge of +1, it has 1 Se at 1.50 Å. At a charge of −1, it has 2 Al at 1.74 Å.", "The remaining notes are on the crystal's structure and ground state.", "Only estimates put some other structures of this formula higher, so one may still be lower. They rest partly on a stored DFT result in our DFT code's r²SCAN+rVV10, shifted by a fit to the scale of our DFT code's r²SCAN, and partly on a structure that a learned potential relaxed, and DFT didn't."]}, "run_times": {"this_property": ["Our DFT code, r²SCAN single point (7 atoms, 4×4×4 k-mesh): 7 s on 4 vCPUs (Intel Xeon 6975P-C).", "Our DFT code, HSE06 single point with band energies (7 atoms, 4×4×4 k-mesh, bands at 2 k-points): 39 s on 16 vCPUs (Intel Xeon).", "Our DFT code, r²SCAN single point with band energies (7 atoms, 128 k-points, bands at 4 k-points): 8 s on 4 vCPUs (Intel Xeon 6975P-C).", "Our DFT code, r²SCAN DFPT Γ-point phonons, permittivity and Born charges with their ground state (7 atoms, 5×5×5 k-mesh, further k-points of its own for the field's response): 28 s on 16 vCPUs (AMD EPYC).", "pydefect, finite-size charge corrections, 15 runs: 2 to 4 s each on 4 vCPUs (AMD EPYC), summing to 39 s.", "Its runs, timed or not, include those on the perfect crystal, and any on an element, but not those behind its hull of competing phases."]}}